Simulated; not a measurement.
{"formula": "TlY(SO4)2", "space_group": "P-3m1", "property": "electric field gradients and quadrupole couplings", "method": {"name": "r²SCAN", "program": "dft", "known_error": "In our tests on 74 crystals, 83 quadrupole couplings of various elements lay typically 10% from the measured ones, and within 25% four times in five, though small ones can be far off."}, "notes": ["The gradients are for atoms at rest. Vzz is the tensor's principal value of largest size. A coupling is the size of eQVzz/h, for the isotope's tabulated quadrupole moment Q (Stone, IAEA, INDC(NDS)-0833, 2021). A site's number counts its element's sites in the structure's order.", "Spin–orbit coupling is left out, which can move the gradients at and beside Tl. In our tests it moved some heavy elements' by next to nothing, and Bi's in Bi₂Se₃ by over half.", "We haven't compared a gradient at Tl with measurement, so the known error doesn't cover it.", "The remaining notes are on the crystal's structure and ground state.", "The gap in r²SCAN is typically 20 to 30% too narrow, by our tests.", "With spin–orbit coupling a gap in r²SCAN is usually too narrow, so it needn't be nearer the real one than the gap without."], "caution": "The crystal's structure or ground state is in some doubt; see the notes after the results.", "structure": {"cell": {"a": 5.437, "c": 8.027}, "sites": [["Tl", "1a", 0, 0, 0], ["Y", "1b", 0, 0, 0.5], ["S", "2d", "1/3", "2/3", 0.2627], ["O", "2d", "1/3", "2/3", 0.0826], ["O", "6i", 0.186, 0.814, 0.3293]], "relaxed_in": "r²SCAN", "starting_structure": "a calculated one, made by putting other elements into a structure from the Materials Project or the Crystallography Open Database and relaxing it with the learned potential PET-OMat"}, "values": {"sites": {"Tl": {"Vzz_1e21_V_per_m2": 0.173, "asymmetry": 0.0}, "Y": {"Vzz_1e21_V_per_m2": -1.28, "asymmetry": 0.0}, "S": {"Vzz_1e21_V_per_m2": -3.38, "asymmetry": 0.0, "isotope": "33S", "quadrupole_coupling_size_MHz": 5.68, "highest_NQR_line_MHz": 2.84}, "O1": {"Vzz_1e21_V_per_m2": 12.7, "asymmetry": 0.0, "Vzz_axis": "along c (towards a neighbouring S)", "isotope": "17O", "quadrupole_coupling_size_MHz": 7.85, "highest_NQR_line_MHz": 2.35}, "O2": {"Vzz_1e21_V_per_m2": 13.9, "asymmetry": 0.04, "Vzz_axis": "towards a neighbouring S", "isotope": "17O", "quadrupole_coupling_size_MHz": 8.59, "highest_NQR_line_MHz": 2.58}}}, "ground_state": {"method": "r²SCAN", "program": "dft", "energy_above_hull_meV_per_atom": 23, "magnetic_order": "none"}, "notes_on_the_results": {"notes": ["By Löwdin's projections, O1's p orbital along the axis of Vzz holds 1.45 electrons, and the two across it 1.75 each on average; O2's p orbital along the axis of Vzz holds 1.45 electrons, and the two across it 1.79 each on average. These counts move charge from anions to cations, so they compare only between sites with like neighbours, and to about 0.03 electron. In our tests such counts followed large changes of a gradient, but not always those of about 10%.", "The remaining notes are on the crystal's structure and ground state.", "The crystal lies 23 meV per atom above another structure of this formula, one built by analogy with a form of TlBiS₂O₈, in space group C2/c."]}, "run_times": {"this_property": ["r²SCAN single point with electric field gradients (12 atoms, 240 k-points): 8 s on 4 vCPUs (Intel Xeon).", "r²SCAN single point (12 atoms, 240 k-points): 11 s on 4 vCPUs (Intel Xeon).", "Together these used 76 vCPU-seconds."]}}